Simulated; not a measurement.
{"formula": "Ba2YAlS5", "space_group": "Cmc2_1", "property": "second-order optical susceptibility", "method": {"name": "r²SCAN perturbation theory to third order, for the electrons at low frequency with the ions held, on the structure from r²SCAN+rVV10", "program": "The DFT code, with our own scripts for the figures over directions", "known_error": "In our tests on 17 crystals with gaps over 1.5 eV in r²SCAN, a main entry was typically 15% from the one measured with infrared light and at worst 3 times it, in NaNO₂, and small entries were far rougher."}, "notes": ["The response has local fields but no excitons, and keeps r²SCAN's own gap, which is about 2.5 eV on its k-mesh, though a mesh can miss the band edges.", "d is half of χ⁽²⁾, in Voigt's notation with x, y and z along a, b and c. Symmetry, and Kleinman's at low frequency, gives the entries that aren't listed, and all change sign in the inverted crystal.", "A powder's d is Kurtz and Perry's root mean square over orientations, which ignores phase matching. The largest d is a size, without its sign.", "Miller's ratio is the powder's d over the cube of the mean linear susceptibility.", "The remaining notes are on the crystal's structure and ground state.", "The gap in r²SCAN+rVV10 is typically 20 to 30% too narrow, by our tests."], "structure": {"cell": {"a": 4.031, "b": 17.928, "c": 12.94}, "sites": [["Ba", "4a", 0, 0.1174, 0], ["Ba", "4a", 0, 0.1299, 0.3568], ["Y", "4a", 0, 0.2037, 0.6562], ["Al", "4a", 0, 0.4431, 0.258], ["S", "4a", 0, 0.042, 0.6654], ["S", "4a", 0, 0.2963, 0.0182], ["S", "4a", 0, 0.3196, 0.3042], ["S", "4a", 0, 0.349, 0.6761], ["S", "4a", 0, 0.498, 0.9069]], "relaxed_in": "r²SCAN+rVV10", "starting_structure": "a calculated one from the Alexandria database"}, "values": {"powder_d_pm_per_V": 2.69, "largest_d_with_pump_and_harmonic_polarised_alike_pm_per_V": 4.33, "light_polarised_for_that_d": "at θ = 48° from z and φ = 90° from x", "d_pm_per_V": {"d32": 3.26, "d31": -2.46, "d33": 2.37}, "refractive_indices_for_light_polarised": {"along a": 2.247, "along b": 2.19, "along c": 2.17}, "miller_ratio_pm_per_V": 0.047}, "ground_state": {"method": "r²SCAN+rVV10", "program": "dft", "energy_above_hull_meV_per_atom": 24, "magnetic_order": "none"}, "run_times": {"this_property": ["r²SCAN DFPT Raman tensors and χ⁽²⁾ with their ground state (18 atoms, 20 k-points, 160-point k-mesh for the density and further k-points of its own for the field's response): 4.3 min on 16 vCPUs (Intel Xeon)."]}}